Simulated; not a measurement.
{"formula": "LiPb2YSe4", "space_group": "P2/m", "property": "band gap", "method": {"name": "HSE06, without phonons or spin–orbit coupling, but for the values that name the coupling", "program": "dft", "known_error": "In our tests on 56 compounds of Tl, Pb or Bi, HSE06 without spin–orbit coupling missed the measured gap by 0.5 eV on average, and was usually too wide."}, "notes": ["The change that spin–orbit coupling makes to the gap is from HSE06 made self-consistent with it.", "In our tests on 16 gaps under 4 eV, HSE06 with the coupling was 0.2 eV narrower than measured on average, and it can be 1 eV narrower in an ionic crystal.", "Coordinates of k are in the reciprocal axes of the conventional cell."], "values": {"band_gap_eV": 1.54, "gap_type": "indirect", "valence_top_at": "zone-boundary point k = (0, 0, 0.5)", "conduction_bottom_at": "zone-boundary point k = (0.5, 0, 0)", "least_direct_gap_eV": 1.59, "least_direct_gap_at": "zone-boundary point k = (0, 0, 0.5)", "band_gap_with_spin_orbit_eV": 1.16, "gap_type_with_spin_orbit": "direct, or nearly so", "least_direct_gap_with_spin_orbit_eV": 1.16}, "structure": {"cell": {"a": 7.148, "b": 4.18, "c": 7.343, "beta": 108.61}, "sites": [["Li", "1a", 0, 0, 0], ["Pb", "1f", 0, 0.5, 0.5], ["Pb", "1g", 0.5, 0, 0.5], ["Y", "1e", 0.5, 0.5, 0], ["Se", "2m", 0.2557, 0, 0.7744], ["Se", "2n", 0.2445, 0.5, 0.2273]], "relaxed_in": "r²SCAN+rVV10", "starting_structure": "a calculated one from the Alexandria database"}, "ground_state": {"method": "r²SCAN+rVV10", "program": "dft", "energy_above_hull_meV_per_atom": 53, "band_gap_eV": 1.28, "band_gap_with_spin_orbit_eV": 0.92, "magnetic_order": "none"}, "run_times": {"this_property": ["HSE06 single point with band energies (8 atoms, 80 k-points, bands at 4 k-points): 39 s on 16 vCPUs (Intel Xeon).", "HSE06 single point (8 atoms, 16 k-points): 12 s on 16 vCPUs (Intel Xeon).", "HSE06+SOC single point (8 atoms, 16 k-points): 75 s on 16 vCPUs (Intel Xeon).", "Together these used 34 vCPU-minutes."]}}